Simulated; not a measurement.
{"formula": "CaMnO2", "space_group": "Pmmn", "property": "relaxed structure and formation energy", "method": {"name": "r²SCAN+U (U = 1.7 eV on Mn)", "program": "dft", "known_error": "On oxides and halides with a U in our tests, it missed measured formation enthalpies by 0.03 eV per atom and volumes by 1% on average. Its competing phases and elements may have used any of our builds. Put on one zero, their energies agreed within 0.13 meV per atom in nine of ten, but about one magnetic run in fifty ended in another state."}, "notes": ["A learned potential took the relaxation's first steps, and DFT finished it. No distortion of lower symmetry was looked for, except any that an order of spins or orbitals brings, so the crystal may be unstable against one.", "The hull is built from a list of measured and predicted phases of these elements, in the same method. Most of those were relaxed by a learned potential and then loosely by DFT, which in a few left the potential's cell as it was.", "The energies of the metals with a U, and of O₂, F₂ and Cl₂, each have a shift that is fitted to measured formation enthalpies.", "A label such as O1 counts that element's sites, in the structure's order.", "The formation energy is relative to fcc Ca, Mn's fitted energy and O₂'s fitted energy.", "The relaxed crystal is itself among the listed phases, one from the Materials Project.", "Its gap is called direct or indirect in the zone of the magnetic cell, which is twice as large as the crystal's primitive cell and folds its bands.", "In our tests on oxides of divalent Mn or Ni, the gap in r²SCAN with a U was mostly too narrow, by up to 1.8 eV.", "r²SCAN+U can choose the wrong magnetic order, or give one to a crystal that really has none."], "values": {"formation_energy_eV_per_atom": -2.613, "energy_above_hull_meV_per_atom": 19, "band_gap_eV": 2.96, "gap_is_direct": false, "least_direct_gap_eV": 3.07, "density_g_per_cm3": 4.29, "volume_Å3_per_atom": 12.3, "magnetic_order": "antiferromagnetic", "kind_of_order_is_decided_in_this_method": true, "net_moment_μB_per_formula_unit": 0.0, "dimensions_of_bonding": 3, "is_polar": false, "nearest_neighbours_Å": {"Mn–O": 2.2, "Ca–O": 2.33}, "neighbours": {"Ca": "6 O (2 at 2.33, 2 at 2.34 and 2 at 2.38 Å) [CaO₆ octahedron, angles 86 to 93°]", "Mn": "6 O (2 at 2.20, 2 at 2.27 and 2 at 2.34 Å) [MnO₆ octahedron, angles 87 to 95°]", "O1": "2 Mn at 2.27 Å and 4 Ca (2 at 2.34 and 2 at 2.38 Å)", "O2": "4 Mn (2 at 2.20 and 2 at 2.34 Å) and 2 Ca at 2.33 Å"}, "shortest_distances_of_other_pairs_Å": {"Ca–Mn": 3.16, "Ca–Ca": 3.25, "Mn–Mn": 3.25}, "lowest_mixture_of_other_formulas": [{"formula": "CaO", "space_group": "Fm-3m", "share_of_atoms": 0.5, "formation_energy_eV_per_atom": -3.293, "structure_is_from": "the Materials Project"}, {"formula": "MnO", "space_group": "Fm-3m", "share_of_atoms": 0.5, "formation_energy_eV_per_atom": -1.97, "structure_is_from": "the Materials Project"}], "energy_above_that_mixture_meV_per_atom": 19}, "structure": {"origin_choice": 2, "cell": {"a": 3.247, "b": 4.674, "c": 6.484}, "sites": [["Ca", "2a", 0.25, 0.25, 0.1342], ["Mn", "2a", 0.25, 0.25, 0.6211], ["O", "2b", 0.25, 0.75, 0.1346], ["O", "2b", 0.25, 0.75, 0.6089]], "relaxed_in": "r²SCAN+U (U = 1.7 eV on Mn)", "before_relaxation": {"source": "a calculated one from the Materials Project", "space_group": "Pmmn", "origin_choice": 2, "cell": {"a": 3.251, "b": 4.69, "c": 6.463}, "sites": [["Ca", "2a", 0.25, 0.25, 0.1354], ["Mn", "2a", 0.25, 0.25, 0.622], ["O", "2b", 0.25, 0.75, 0.1359], ["O", "2b", 0.25, 0.75, 0.6063]]}}, "notes_on_the_results": {"notes": ["Through its 6 O, Ca shares edges with 6 Ca and 6 Mn, and corners with 2 Ca (Ca–O–Ca 180°) and 4 Mn. Through its 6 O, Mn shares edges with 6 Ca and 6 Mn, and corners with 4 Ca and 2 Mn (Mn–O–Mn 176°).", "Another structure of this formula, one from the Materials Project in space group R-3m, lies 4 meV per atom above the crystal, which counts as a tie, and has nearly the same volume.", "Occupations of the d shells' natural orbitals, out of 1 for each spin, with U = 1.7 eV on Mn: Mn, majority 1.00 × 3, 0.99 × 2 and minority 0.10, 0.09, 0.03 × 3."]}, "run_times": {"relaxation_and_ground_state": ["The learned potential PET-OMat, first guess at the structure, which DFT may not use (8 atoms): 10 s on 4 vCPUs (AMD EPYC).", "r²SCAN+U single point, 15 runs (spin-polarised): from 7 s (8 atoms, 96 k-points) to 18 s (8 atoms, 360 k-points) on 4 vCPUs (AMD EPYC), summing to 3.0 min.", "r²SCAN+U single point (16 atoms, 192 k-points, spin-polarised): 16 s on 16 vCPUs (AMD EPYC).", "r²SCAN+U relaxation (8 atoms, 96 k-points, spin-polarised, 5 steps): 11 s on 4 vCPUs (AMD EPYC).", "r²SCAN+U relaxation (16 atoms, 48 k-points, spin-polarised, 6 steps): 13 s on 16 vCPUs (AMD EPYC).", "r²SCAN+U single point with band energies, 2 runs (16 atoms, 192 k-points, spin-polarised): 18 s (bands at 10 k-points) and 32 s (bands at 119 k-points) on 16 vCPUs (AMD EPYC).", "Together these used 34 vCPU-minutes."]}}